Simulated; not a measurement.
{"material": "amorphous SiO₂/largely crystalline HfO₂ with an oxide layer of 75% Li and 25% W", "family": "dipole layers between amorphous silica and largely crystalline hafnia", "design": {"dopant": "Li", "codopant": "W", "share": 25}, "added_cations_1e14_per_cm2": {"Li": 5.44, "W": 1.81}, "method": "Learned potentials made this structure. NEP89 quenched the two films, and PET-MAD relaxed them, and then, with every mass set to 25 u, melted the middle of the stack at 5000 K, held it at 3200 K for 4.5 ps, cooled it to 1400 K in 9 ps and then to 100 K, and relaxed it. r²SCAN at 500 eV (PAW, Γ point, dipole correction) then relaxed it for up to 12 steps, towards 0.12 eV/Å. Atoms tagged 0 stayed where the potentials put them, and those tagged 2 moved as one body. The undoped stacks' and crystalline oxides' values were calculated beforehand in the DFT code, with the same PAW files. A threshold shift is the vacuum step of a blank, which is the same stack with a layer of HfO₂, less this stack's.", "check_against_measurements": "This method missed its check: for six elements, differences between mean shifts were 0.32 V off, where 0.25 was allowed and predicting no change gives 0.44. That supports a large change's direction, and not its size. The other quantities are unchecked. No measured shift was compared for Li. No measured shift was compared for W.", "limits": "There is no silicon channel, gate metal or fixed charge, and the layer was put at the interface by hand. The potentials have no explicit long-range electrostatics. PET-MAD's energies favour large dipoles more than r²SCAN's do, so it probably exaggerates differences between layers. The slab's free faces can set its gap. The melt's height is fixed by an assumed volume for each oxide, which the added thickness mostly repeats.", "note": "This is one small glass. Its step scatters from glass to glass by 0.6 to 1.2 V, depending on the layer, so only the mean of many is a prediction. A state's shares are as the DFT code divides it among the atoms, and another division would give other shares.", "zero_of_the_shifts": "The blank only adds HfO₂ to HfO₂, which should shift nothing, yet its vacuum step lies 0.26 ± 0.05 V from that of the stack with no layer, for an unknown cause. So the zero of these shifts is unsure by about that much, and those from the blank were mostly more negative than the measured ones.", "threshold_shift_of_all_cells_V": {"mean": -0.741, "standard_error": 0.079, "cells": 127, "mean_from_the_stack_with_no_layer": -0.474}, "r2SCAN": {"vacuum_step_hafnia_less_silica_eV": -1.312, "slab_gap_eV": 3.179, "highest_filled_state_shares": {"O": 0.93, "Si": 0.04, "Hf": 0.01, "Li": 0.02, "W": 0.0}, "lowest_empty_state_shares": {"O": 0.37, "Si": 0.0, "Hf": 0.08, "Li": 0.0, "W": 0.54}, "threshold_shift_V": 0.336, "largest_force_left_eV_per_angstrom": 0.109, "dopants": {"Li": {"effective_coordination_number": 2.69, "oxygen_bond_angstrom": 1.934, "share_of_its_oxygens_on_Si": 0.62, "share_of_its_oxygens_on_Hf": 0.38}, "W": {"effective_coordination_number": 5.02, "oxygen_bond_angstrom": 1.872, "share_of_its_oxygens_on_Si": 0.0, "share_of_its_oxygens_on_Hf": 0.82}}, "Si_O_Si_bridges": 46, "oxygens_on_one_Si": 5, "O_O_bonds": 0}, "structure_from_the_learned_potentials": {"cell_angstrom": [10.5, 10.5, 29.0], "elements": "O O O O O O Si O Si Si Si O O O O O Si Si Si O O O O O O Si Si Si O O O Si O O O O Si O O O O Si O O O O Si Si O O Si Si O O Si O O O O O Si Si Si Si O O O Si O O O Si O O Hf O O Hf O Hf O O O Hf O Hf O O O O Hf O Hf Hf Hf Hf O O O O O O Hf O O O Hf O Hf O O O O Hf O O Hf Hf O O O Hf O O Hf O Hf O O O Hf Hf O O O Hf Hf O O O O Hf O O Li O Li O O O W O Li O O O Li Li Li W O", "tags": "10111001101101000101001001100010000101111001000010001111001111100101010121112212222122111221211121121122211112112222121221122112211122122111222111111111111111111", "positions_angstrom": [[8.014, 2.64, 10.163], [5.072, 6.774, 6.768], [3.766, 6.199, 11.199], [8.003, 4.518, 12.021], [1.006, 8.29, 12.218], [7.881, 7.636, 6.431], [1.552, 8.604, 6.774], [5.772, 8.242, 10.893], [4.344, 5.275, 10.034], [4.148, 9.952, 6.606], [9.982, 1.492, 13.436], [4.258, 3.727, 10.554], [2.979, 3.093, 6.676], [3.813, 2.01, 12.595], [3.766, 5.393, 8.498], [9.77, 1.144, 8.863], [4.413, 2.364, 6.907], [5.684, 8.522, 12.54], [8.202, 1.289, 9.267], [5.929, 5.673, 9.893], [1.189, 4.68, 8.258], [5.832, 3.13, 6.599], [2.262, 0.018, 12.425], [2.469, 7.542, 7.638], [9.342, 5.638, 5.71], [0.981, 6.738, 11.824], [3.776, 0.453, 12.109], [9.357, 4.074, 6.157], [6.7, 7.83, 8.623], [0.802, 9.751, 7.637], [1.115, 6.547, 10.209], [0.252, 5.694, 9.118], [4.373, 0.968, 6.059], [9.897, 6.681, 8.118], [2.63, 5.498, 6.175], [8.055, 6.878, 10.736], [3.447, 0.871, 9.06], [0.764, 2.378, 13.489], [0.734, 9.937, 10.266], [6.184, 2.692, 12.09], [10.011, 6.196, 12.303], [7.42, 2.819, 6.879], [1.883, 1.278, 8.877], [4.452, 4.54, 13.034], [0.444, 3.66, 6.069], [4.423, 2.023, 8.496], [1.805, 4.212, 6.801], [0.62, 0.262, 8.877], [7.175, 8.674, 13.038], [3.784, 10.035, 8.199], [9.432, 7.019, 6.578], [6.34, 7.835, 7.045], [4.89, 9.961, 12.673], [9.682, 4.902, 10.033], [6.613, 7.116, 10.067], [2.018, 5.988, 12.8], [8.34, 2.939, 5.471], [7.462, 1.465, 7.812], [4.74, 7.372, 13.162], [4.01, 0.455, 10.503], [4.692, 3.292, 12.064], [8.907, 5.601, 11.274], [3.728, 6.041, 12.984], [3.541, 6.37, 7.224], [8.438, 3.956, 7.555], [7.626, 0.059, 10.099], [2.795, 9.296, 5.901], [7.731, 2.948, 11.72], [5.598, 9.187, 6.481], [10.134, 0.02, 12.609], [0.24, 7.899, 6.034], [0.904, 9.84, 11.868], [7.738, 3.102, 21.511], [5.547, 1.864, 16.673], [2.533, 6.569, 19.381], [6.199, 3.854, 18.838], [7.737, 10.104, 21.512], [3.899, 1.349, 22.008], [6.516, 1.282, 19.548], [1.233, 6.598, 23.103], [7.781, 1.351, 23.468], [10.265, 6.6, 21.709], [10.264, 3.1, 21.711], [7.97, 2.751, 19.137], [2.528, 4.848, 23.479], [1.234, 3.098, 23.104], [8.66, 8.852, 19.706], [7.216, 9.76, 17.757], [9.182, 1.306, 19.948], [7.781, 4.85, 23.466], [6.488, 3.097, 23.098], [10.143, 10.069, 17.446], [9.151, 4.849, 21.996], [4.936, 2.206, 18.493], [3.366, 7.482, 16.058], [10.271, 10.153, 19.404], [0.087, 1.348, 23.524], [1.265, 4.892, 19.667], [2.406, 8.97, 17.321], [5.341, 1.347, 23.529], [9.528, 1.106, 14.958], [9.591, 6.869, 18.129], [1.234, 10.097, 23.104], [0.087, 4.849, 23.525], [2.487, 6.602, 21.522], [8.845, 8.465, 16.054], [7.857, 7.731, 17.715], [8.385, 1.948, 17.377], [8.449, 0.202, 16.322], [10.264, 10.098, 21.712], [6.802, 6.184, 17.229], [3.684, 1.364, 19.935], [5.012, 10.098, 21.716], [6.488, 6.597, 23.097], [2.528, 1.352, 23.48], [5.34, 8.347, 23.529], [6.751, 9.749, 19.686], [9.151, 1.349, 21.996], [1.362, 0.87, 19.251], [2.486, 3.103, 21.521], [7.738, 6.602, 21.511], [5.588, 5.892, 18.77], [3.248, 3.17, 18.069], [2.529, 8.35, 23.478], [3.9, 8.348, 22.006], [1.375, 7.652, 15.404], [0.472, 8.163, 17.042], [5.341, 4.848, 23.529], [7.78, 8.35, 23.466], [9.008, 4.586, 19.417], [2.874, 9.934, 19.09], [1.939, 2.86, 19.424], [0.086, 8.347, 23.526], [5.012, 3.098, 21.716], [3.972, 6.548, 17.777], [6.488, 10.097, 23.098], [9.152, 8.348, 21.996], [1.064, 8.577, 19.351], [6.316, 7.753, 19.267], [3.696, 8.297, 19.918], [5.012, 6.597, 21.714], [3.899, 4.848, 22.008], [2.486, 10.104, 21.522], [3.937, 5.177, 19.908], [9.951, 2.76, 16.372], [4.521, 0.026, 17.962], [8.221, 8.005, 14.311], [1.375, 6.297, 17.678], [0.367, 3.162, 18.144], [4.868, 8.774, 15.916], [10.406, 5.026, 18.178], [8.625, 2.031, 12.689], [2.43, 1.922, 14.016], [3.77, 0.661, 15.027], [9.978, 4.746, 16.496], [6.714, 0.105, 15.199], [5.957, 9.87, 9.821], [1.447, 5.89, 14.603], [8.13, 9.99, 11.889], [5.087, 0.145, 16.029], [3.441, 6.067, 14.712]]}, "structure_after_r2SCAN": {"cell_angstrom": [10.5, 10.5, 29.0], "elements": "O O O O O O Si O Si Si Si O O O O O Si Si Si O O O O O O Si Si Si O O O Si O O O O Si O O O O Si O O O O Si Si O O Si Si O O Si O O O O O Si Si Si Si O O O Si O O O Si O O Hf O O Hf O Hf O O O Hf O Hf O O O O Hf O Hf Hf Hf Hf O O O O O O Hf O O O Hf O Hf O O O O Hf O O Hf Hf O O O Hf O O Hf O Hf O O O Hf Hf O O O Hf Hf O O O O Hf O O Li O Li O O O W O Li O O O Li Li Li W O", "tags": "10111001101101000101001001100010000101111001000010001111001111100101010121112212222122111221211121121122211112112222121221122112211122122111222111111111111111111", "positions_angstrom": [[7.984, 2.636, 10.161], [5.072, 6.774, 6.768], [3.735, 6.226, 11.19], [8.042, 4.475, 12.04], [1.068, 8.29, 12.226], [7.881, 7.636, 6.431], [1.552, 8.604, 6.774], [5.755, 8.243, 10.886], [4.311, 5.278, 10.044], [4.148, 9.952, 6.606], [9.75, 1.323, 13.556], [4.187, 3.738, 10.583], [2.979, 3.093, 6.676], [3.772, 2.003, 12.63], [3.766, 5.393, 8.498], [9.77, 1.144, 8.863], [4.413, 2.364, 6.907], [5.635, 8.508, 12.539], [8.202, 1.289, 9.267], [5.899, 5.664, 9.91], [1.189, 4.68, 8.258], [5.832, 3.13, 6.599], [2.16, 0.114, 12.386], [2.469, 7.542, 7.638], [9.342, 5.638, 5.71], [0.958, 6.748, 11.794], [3.71, 0.457, 12.111], [9.357, 4.074, 6.157], [6.7, 7.83, 8.623], [0.802, 9.751, 7.637], [1.091, 6.589, 10.181], [0.252, 5.694, 9.118], [4.373, 0.968, 6.059], [9.897, 6.681, 8.118], [2.63, 5.498, 6.175], [8.027, 6.839, 10.729], [3.447, 0.871, 9.06], [0.48, 2.251, 13.818], [0.68, 9.924, 10.264], [6.129, 2.734, 12.079], [9.977, 6.237, 12.283], [7.42, 2.819, 6.879], [1.883, 1.278, 8.877], [4.376, 4.544, 13.071], [0.444, 3.66, 6.069], [4.423, 2.023, 8.496], [1.805, 4.212, 6.801], [0.62, 0.262, 8.877], [7.123, 8.727, 13.032], [3.784, 10.035, 8.199], [9.432, 7.019, 6.578], [6.34, 7.835, 7.045], [4.757, 9.898, 12.673], [9.701, 4.884, 10.04], [6.587, 7.107, 10.066], [1.961, 5.901, 12.712], [8.34, 2.939, 5.471], [7.462, 1.465, 7.812], [4.78, 7.297, 13.157], [3.986, 0.472, 10.512], [4.628, 3.303, 12.095], [8.898, 5.578, 11.263], [3.672, 6.051, 12.976], [3.541, 6.37, 7.224], [8.438, 3.956, 7.555], [7.621, 0.051, 10.082], [2.795, 9.296, 5.901], [7.685, 2.92, 11.721], [5.598, 9.187, 6.481], [10.054, -0.07, 12.636], [0.24, 7.899, 6.034], [0.847, 9.831, 11.865], [7.094, 2.891, 21.577], [4.928, 1.726, 16.717], [1.905, 6.365, 19.458], [5.606, 3.639, 18.888], [7.093, 9.892, 21.577], [3.255, 1.138, 22.074], [5.925, 1.059, 19.553], [0.59, 6.386, 23.169], [7.137, 1.14, 23.534], [9.622, 6.388, 21.775], [9.621, 2.888, 21.777], [7.378, 2.508, 19.16], [1.884, 4.637, 23.545], [0.59, 2.886, 23.17], [8.065, 8.649, 19.785], [6.67, 9.539, 17.768], [8.571, 1.078, 20.006], [7.137, 4.639, 23.532], [5.844, 2.886, 23.164], [9.561, 9.823, 17.516], [8.507, 4.638, 22.061], [4.315, 2.018, 18.557], [2.856, 7.339, 16.158], [9.682, 9.915, 19.472], [-0.556, 1.137, 23.59], [0.636, 4.672, 19.764], [1.801, 8.77, 17.363], [4.698, 1.136, 23.595], [9.084, 0.806, 14.957], [8.939, 6.664, 18.213], [0.59, 9.886, 23.17], [-0.557, 4.638, 23.591], [1.844, 6.39, 21.588], [8.354, 8.205, 16.067], [7.23, 7.491, 17.671], [7.818, 1.71, 17.389], [7.946, -0.007, 16.343], [9.62, 9.887, 21.778], [6.148, 5.952, 17.248], [3.071, 1.164, 20.004], [4.368, 9.887, 21.782], [5.844, 6.386, 23.163], [1.885, 1.14, 23.546], [4.697, 8.136, 23.595], [6.189, 9.522, 19.703], [8.507, 1.137, 22.062], [0.761, 0.647, 19.288], [1.842, 2.892, 21.586], [7.095, 6.391, 21.576], [4.976, 5.67, 18.819], [2.617, 2.97, 18.141], [1.885, 8.139, 23.543], [3.257, 8.137, 22.072], [0.858, 7.319, 15.474], [-0.126, 7.902, 17.066], [4.697, 4.637, 23.594], [7.136, 8.138, 23.531], [8.36, 4.382, 19.52], [2.282, 9.734, 19.127], [1.322, 2.64, 19.5], [-0.557, 8.136, 23.592], [4.368, 2.887, 21.782], [3.344, 6.323, 17.841], [5.844, 9.886, 23.164], [8.508, 8.137, 22.061], [0.477, 8.35, 19.41], [5.736, 7.531, 19.271], [3.086, 8.093, 19.973], [4.369, 6.386, 21.78], [3.255, 4.636, 22.073], [1.842, 9.893, 21.587], [3.323, 4.972, 19.976], [9.415, 2.572, 16.457], [3.906, -0.118, 17.999], [8.132, 7.857, 14.227], [0.717, 6.064, 17.785], [-0.284, 2.944, 18.268], [4.345, 8.632, 16.076], [9.763, 4.812, 18.294], [8.508, 1.92, 12.667], [2.205, 1.767, 13.991], [3.307, 0.444, 14.97], [9.274, 4.516, 16.636], [6.191, -0.045, 15.26], [5.966, 9.841, 9.79], [1.242, 5.753, 14.442], [8.079, 9.997, 11.871], [4.568, 0.001, 16.073], [3.245, 6.158, 14.662]]}, "run_times": ["melt and quench of 2 cells with the learned potential PET-MAD, 64 runs (161 atoms): 2,930 to 5,419 s each on 4 vCPUs (AMD EPYC, Intel Xeon).", "r²SCAN relaxation, 127 runs (161 atoms): 95 to 744 s each on 16 vCPUs (AMD EPYC, Intel Xeon).", "HSE06 single point, 4 runs (161 atoms): 447 to 603 s each on 16 vCPUs (AMD EPYC, Intel Xeon)."]}